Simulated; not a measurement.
{"material": "amorphous SiO₂/largely crystalline HfO₂ with an oxide layer of 75% Al and 25% V", "family": "dipole layers between amorphous silica and largely crystalline hafnia", "design": {"dopant": "V", "codopant": "Al", "share": 75}, "added_cations_1e14_per_cm2": {"Al": 5.44, "V": 1.81}, "method": "Learned potentials made this structure. NEP89 quenched the two films, and PET-MAD relaxed them, and then, with every mass set to 25 u, melted the middle of the stack at 5000 K, held it at 3200 K for 4.5 ps, cooled it to 1400 K in 9 ps and then to 100 K, and relaxed it. r²SCAN in our DFT code at 500 eV (PAW, Γ point, dipole correction) then relaxed it for up to 12 steps, towards 0.12 eV/Å. Atoms tagged 0 stayed where the potentials put them, and those tagged 2 moved as one body. The undoped stacks' and crystalline oxides' values were calculated beforehand in our DFT code, with the same PAW files. A threshold shift is the vacuum step of a blank, which is the same stack with a layer of HfO₂, less this stack's.", "check_against_measurements": {"summary": "This method missed its check against measured shifts twice. At first, against the stack with no layer, only three of La, Al, Y, Mg and Sc had the right sign, where four were asked. The blank was brought in after that, and Ti, Ta, Sr and three lanthanides were tried, the last with Y standing in for them in the melt. Differences between layers were then 0.32 V off (root mean square), where 0.25 was allowed and predicting no change gives 0.44. Against the blank, ten of the 11 shifts were too negative, and two of the three measured as positive weren't reproduced. The most negative shift was about twice the largest reported for it, and for the four new elements with negative measured shifts, differences were no better than predicting none. So the check supports a large change's direction, and not its size. Most measured doses are unknown, and two values are inferred from abstracts. The other elements, and the gap, thickness and energy, are unchecked.", "properties": {"threshold shift": {"bar": "missed, with differences between layers 0.32 V off, where 0.25 was allowed and predicting no change gives 0.44, and two of three measured positive shifts not reproduced", "least_change_taken_as_resolved": "0.75 V"}}}, "limits": "There is no silicon channel, gate metal or fixed charge, and the layer was put at the interface by hand. The potentials have no explicit long-range electrostatics. PET-MAD's energies favour large dipoles more than r²SCAN's do, so it probably exaggerates differences between layers. The slab's free faces can set its gap. The melt's height is fixed by an assumed volume for each oxide, which the added thickness mostly repeats.", "zero_of_the_shifts": "The blank only adds HfO₂ to HfO₂, which should shift nothing, yet its vacuum step lies 0.26 ± 0.05 V from that of the stack with no layer, for an unknown cause. So the zero of these shifts is unsure by about that much, and those from the blank were mostly more negative than the measured ones.", "cells": 127, "threshold_shift_V": {"mean": 0.284, "standard_error": 0.077}, "added_thickness_angstrom": {"mean": 2.327, "standard_error": 0.022}, "slab_gap_r2SCAN_plus_HSE06_opening_eV": {"mean": 3.332, "standard_error": 0.055}, "energy_per_cation_from_crystalline_oxide_eV": {"mean": 0.287, "standard_error": 0.032}, "single_cells_shifts_V": [0.84, -0.42, 0.61, -0.49, -0.3, 1.7, 0.9, -1.2, 0.65, 0.97, 0.58, 0.92, 0.36, -0.14, 1.63, 0.89, -0.3, -0.91, 1.62, 0.9, -0.28, 0.42, 0.59, 1.37, 1.21, 2.13, 0.05, 0.13, -1.85, 0.57, 0.5, 0.38, 0.29, 1.35, 1.5, 0.22, 0.66, -1.36, 1.17, -0.52, 0.28, 0.71, -0.89, -0.64, -0.05, 1.33, 1.15, 1.02, 0.17, 0.45, -0.43, -3.04, 0.3, 0.59, -0.23, 0.48, 1.43, 0.3, 0.55, 0.88, -1.67, -0.12, 1.51, 0.01, -0.62, 0.16, 0.25, 0.44, -0.12, 0.18, 0.37, 0.6, 0.23, -0.2, -1.95, 0.47, -0.25, -0.64, 0.33, -0.32, -0.22, 1.09, -0.29, 1.04, 1.54, 1.1, 1.07, -0.5, 1.04, 1.02, -0.87, -0.85, 0.32, 1.25, -0.77, 1.58, 0.51, -0.13, -0.1, -0.45, -0.86, 0.6, -0.16, 1.72, 0.39, 0.44, 1.9, 0.22, -0.08, -0.1, 0.11, 0.81, 0.32, 1.49, 0.59, 0.74, -1.32, 0.79, -1.7, 0.03, -0.63, 0.76, 0.29, 0.78, 0.01, 0.71, 0.49], "report": "Means over 127 cells, each ± its standard error. Learned potentials melted, quenched and relaxed them, and r²SCAN relaxed their middles further.\nLeft out: 1 because the gap was under 0.2 eV.\nThreshold shift from the blank: +0.28 ± 0.08 V. Single cells scatter by 0.86 V, with quartiles of −0.21, +0.36 and +0.86 V.\nThat is a dipole of +0.10 ± 0.03 D for each added cation, counted positive where the hafnia's side is positive.\nFrom the stack with no layer, the shift would be +0.55 ± 0.08 V. The check against measurements didn't settle which zero is better.\nFormal ionic charges on the same atoms, with no electronic screening, would give +0.54 ± 0.29 V from the blank.\nIn 4 of the cells, HSE06 at fixed atoms moves the shift by −0.02 ± 0.01 V. That isn't included.\nMeasured with Al alone, in other stacks: +40 mV for each 10¹⁴/cm² (Suarez-Segovia et al., IEEE Electron Device Letters), and +0.12 V for 0.56 nm of its oxide (Zheng et al., IEEE Transactions on Electron Devices, 2022).\nNo measured shift was compared for V.\nAl: effective coordination number 4.1, with Al–O bonds of 1.79 Å. Of its oxygens, 34% also bind Si and 58% Hf. Its depths have a standard deviation of 1.9 Å.\nV: effective coordination number 3.9, with V–O bonds of 1.72 Å. Of its oxygens, 18% also bind Si and 55% Hf. Its depths have a standard deviation of 1.7 Å.\nAgainst the stack with no layer, Si–O–Si bridges change by −1.4 ± 0.2 a cell, and oxygens on just one Si by +2.8 ± 0.4. Against the blank, whose HfO₂ itself opens about two bridges, they change by +0.7 ± 0.2 and −1.3 ± 0.4.\nThickness added to the stack with no layer: +2.33 ± 0.02 Å. The melt was held 2.29 Å taller, by an assumed 31.6 Å³ for each added cation with its oxygen, so this thickness mostly repeats an input.\nGap of the whole slab: 3.33 ± 0.05 eV, against 5.09 in the blank. It is r²SCAN's mean of 2.09 eV, plus the 1.24 eV that HSE06 adds in 4 of the cells.\nIn r²SCAN the highest filled state lies 95% on O, with 20% in the two unmelted outer layers. In r²SCAN the lowest empty state lies 70% on V, 26% on O, with 0% in the two unmelted outer layers. A state's shares are as our DFT code divides it among the atoms, and another division would give other shares.\nEnergy to take in a cation from Al₂O₃ (space group 167, relaxed in r²SCAN in VASP) and V₂O₅ (space group 59, relaxed in r²SCAN in VASP): +0.29 ± 0.03 eV. It includes what the fast quench leaves in the glass.\nr²SCAN's root mean square force on the melted atoms was 0.19 eV/Å before it relaxed them. The largest force left in a cell has a median of 0.09 eV/Å, and is at most 1.75.", "run_times": ["melt and quench of 2 cells with the learned potential PET-MAD, 64 runs (166 atoms): 2,394 to 5,449 s each on 4 vCPUs (AMD EPYC, Intel Xeon).", "r²SCAN relaxation in our DFT code, 128 runs (166 atoms): 111 to 646 s each on 16 vCPUs (AMD EPYC, Intel Xeon).", "HSE06 single point in our DFT code, 4 runs (166 atoms): 408 to 1,117 s each on 16 vCPUs (AMD EPYC, Intel Xeon)."]}